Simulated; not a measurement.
{"formula": "LiCoO2", "space_group": "R-3m", "property": "relaxed structure and ground state", "method": {"name": "r²SCANh", "program": "dft", "in_general": "The crystal is relaxed with density functional theory in a plane-wave PAW code, using r²SCANh, a hybrid of r²SCAN with a tenth of exact exchange, with spin. DFT starts from a learned potential's guess (PET-MAD or PET-OMat) where that lies near the starting structure, and from the starting structure too where the guess goes far. A few collinear magnetic orders are tried wherever a moment survives, and the relaxation keeps the starting symmetry unless such an order lowers it. All this is at 0 K, for perfectly ordered crystals, without zero-point energy, spin–orbit coupling, a Hubbard U or long-range dispersion forces. Here r²SCAN relaxes each crystal first and searches its magnetic orders. r²SCANh then relaxes it again on a coarser k-mesh, and its energy is corrected to the usual mesh by the change that r²SCAN shows between the two. That leaves an error of about 2 meV per atom in an insulator, and up to 20 in a metal. Where both functionals give a crystal no moments and a gap of over 0.15 eV, and r²SCAN shows that the coarser mesh displaces its structure, that is corrected in the same way.", "caveats": ["The hcp Co that was compared keeps the crystal's symmetry. In our tests in HSE06, a state of its d orbitals with lower symmetry lay up to 0.11 eV per atom below that, though still above fcc Co.", "If this gap lies between the filled and the empty d levels of Co, a hybrid may overstate it, since in pyrite HSE06 sets such levels over 1 eV farther apart than GW does (Zhang and Jiang, 2021, Front. Chem. 9, 747972)."]}, "notes": ["The hcp Co that was compared keeps the crystal's symmetry. In our tests in HSE06, a state of its d orbitals with lower symmetry lay up to 0.11 eV per atom below that, though still above fcc Co."], "values": {"volume_Å3_per_atom": 7.87, "density_g_per_cm3": 5.16, "formation_energy_eV_per_atom": -1.807, "band_gap_eV": 3.43, "least_direct_gap_eV": 3.5, "magnetic_order": "none"}, "structure": {"cell": {"a": 2.796, "c": 13.951}, "sites": [["Li", "3a", 0, 0, 0], ["Co", "3b", 0, 0, 0.5], ["O", "6c", 0, 0, 0.2395]], "relaxed_in": "r²SCANh", "starting_structure": "a measured one from the Crystallography Open Database", "before_relaxation": {"space_group": "R-3m", "cell": {"a": 2.815, "c": 14.052}, "sites": [["Li", "3a", 0, 0, 0], ["Co", "3b", 0, 0, 0.5], ["O", "6c", 0, 0, 0.2397]]}}, "measured": ["Measured at 298 K: a = 2.815 Å and c = 14.052 Å (Lin et al., Crystal Growth & Design, 2012; COD 4505482). The relaxed volume is 2.0% smaller. In the measured cell, the relaxed fractional coordinates put every atom within 0.01 Å of its measured place."], "notes_on_the_results": {"notes": ["Relaxed LiCoO₂: space group R-3m, 4 atoms in the primitive cell, 7.87 Å³ per atom, 5.16 g/cm³", "Neighbours: Li has 6 O at 2.08 Å [LiO₆ octahedron, angles 85 to 95°]. Co has 6 O at 1.91 Å [CoO₆ octahedron, angles 86 to 94°]. O has 3 Co at 1.91 Å and 3 Li at 2.08 Å. The shortest Li–Li distance is 2.80 Å, Co–Co 2.80 Å and Li–Co 2.83 Å.", "Formation energy: −1.807 eV per atom, from bcc Li (space group Im-3m), ferromagnetic fcc Co (space group Fm-3m; r²SCANh puts this form 136 meV per atom lower than hcp Co) and O₂ molecules.", "Magnetism: no moments. No lower state with moments came from a search in r²SCAN, or from a start with high spins in r²SCANh.", "r²SCAN had relaxed the crystal to 7.94 Å³ per atom.", "Band gap (r²SCANh): 3.43 eV, indirect, from a point near k = (0.19, 0, 1.33) to a point near k = (0.27, 0, 1.14). At their nearest, the two edges' k-points lie 0.22 Å⁻¹ apart. The least direct gap is 3.50 eV, at a point near k = (0.24, 0, 1.15). If this gap lies between the filled and the empty d levels of Co, a hybrid may overstate it, since in pyrite HSE06 sets such levels over 1 eV farther apart than GW does (Zhang and Jiang, 2021, Front. Chem. 9, 747972). On this structure r²SCAN's gap is 1.93 eV, and its least direct gap is 1.98 eV. Here k is in the reciprocal axes of the conventional cell."]}, "run_times": {"this_calculation": ["r²SCAN single point, 12 runs: from 1 s (4 atoms, 196 k-points, light settings) to 9 s (4 atoms, 1,323 k-points, spin-polarised) on 4 vCPUs (Intel Xeon), summing to 57 s.", "r²SCAN single point (4 atoms, 6,912 k-points, spin-polarised): 34 s on 16 vCPUs (Intel Xeon).", "r²SCAN relaxation (4 atoms, 256 k-points, 5 steps): 4 s on 4 vCPUs (Intel Xeon).", "r²SCANh single point, 3 runs (4 atoms, 196 k-points): from 4 s to 52 s (spin-polarised) on 16 vCPUs, summing to 1.7 min.", "r²SCANh single point, with its SCF unconverged (4 atoms, 196 k-points, spin-polarised): 13 s on 16 vCPUs (AMD EPYC).", "PBEsol+U single point, 6 runs (4 atoms, 108 k-points, spin-polarised): 2 to 9 s each on 4 vCPUs (Intel Xeon), summing to 28 s.", "PBEsol+U search for the lowest filling of the orbitals (4 atoms, 108 k-points, spin-polarised, light settings): 8 s on 4 vCPUs (Intel Xeon).", "r²SCANh relaxation, 2 runs (4 atoms, 196 k-points): 18 s (5 steps) and 51 s (spin-polarised, 6 steps) on 16 vCPUs (Intel Xeon).", "r²SCAN single point with band energies, 2 runs (4 atoms, 256 k-points): 2 s (bands at 182 k-points) and 2 s (bands at 25 k-points) on 4 vCPUs (Intel Xeon).", "r²SCANh single point with band energies (4 atoms, 256 k-points, bands at 4 k-points): 20 s on 16 vCPUs (Intel Xeon).", "Together these used 70 vCPU-minutes."]}}